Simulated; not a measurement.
{"formula": "K6V3Cl14", "space_group": "P3", "property": "refractive index and optical absorption", "method": {"name": "r²SCAN+U+rVV10 by independent particles, moved to HSE06's gap, without excitons, local fields, phonons or spin–orbit coupling", "program": "dft", "known_error": "We have no test on magnets, and in our tests on 54 other crystals with direct gaps over 1.2 eV, it missed the refractive index measured below the gap by 3% on average."}, "notes": ["HSE06 can hold up moments and open a false gap in a compound that is really a metal, as many with one d electron or a mixed valence are.", "The onsets share the error of HSE06's gap. In our tests on 44 magnetic insulators of 3d metals, HSE06 missed the measured gap, mostly an edge of absorption, by 0.7 eV on average, and was usually too wide.", "The remaining notes are on the crystal's structure and ground state.", "In our tests on five chlorides and bromides, the gap in r²SCAN with a U was up to 1.5 eV too narrow.", "r²SCAN+U+rVV10 can choose the wrong magnetic order, or give one to a crystal that really has none."], "caution": "Some of these results are doubtful; see the notes after them.", "values": {"refractive_index_at_long_wavelengths": 1.7, "electronic_permittivity": 2.88, "refractive_index_at_589_nm": 1.7, "birefringence_at_long_wavelengths": 0.02, "birefringence_at_589_nm": 0.001, "abbe_number": null, "onset_of_direct_absorption_at_1_per_μm_eV": 1.4, "onset_above_band_gap_eV": 0.24, "onset_of_direct_absorption_at_10_per_μm_eV": 5.16, "direct_absorption_at_589_nm_per_μm": 0, "efficiency_of_an_ideal_solar_cell_0.5_μm_thick_by_direct_absorption_percent": 8.2}, "structure": {"cell": {"a": 11.043, "c": 6.01}, "sites": [["K", "3d", 0.0159, 0.4589, 0], ["K", "3d", 0.3172, 0.2107, 0.4621], ["V", "1a", 0, 0, 0.0393], ["V", "1b", "1/3", "2/3", 0.5654], ["V", "1c", "2/3", "1/3", 0.7215], ["Cl", "1a", 0, 0, 0.6676], ["Cl", "1b", "1/3", "2/3", 0.1914], ["Cl", "3d", 0.0814, 0.217, 0.1713], ["Cl", "3d", 0.1991, 0.7512, 0.689], ["Cl", "3d", 0.4419, 0.2532, 0.9464], ["Cl", "3d", 0.5208, 0.1093, 0.4965]], "relaxed_in": "r²SCAN+U+rVV10 (U = 1 eV on V)", "starting_structure": "a calculated one from the Alexandria database"}, "ground_state": {"method": "r²SCAN+U+rVV10", "program": "dft", "energy_above_hull_meV_per_atom": 73, "magnetic_order": "ferromagnetic", "kind_of_order_is_decided_in_this_method": false}, "notes_on_the_results": {"notes": ["Every transition is moved up by 0.97 eV, which makes the least direct gap 1.20 eV, as in HSE06. The band gap in HSE06 is 1.16 eV, and without phonons nothing is absorbed between the two.", "The transition across r²SCAN+U+rVV10's least direct gap, at Γ, is forbidden or nearly so: its Kane energy 2|p|²/m is under 0.01 eV. No transition at that point up to 3.0 eV higher has a mean Kane energy of 1 eV.", "The polarisations' onsets lie close together: their spread, from where one reaches 1 per μm to where all do, is 0.07 eV.", "Up to 8 eV, the mean ε₂, smoothed by 0.1 eV, has 5 peaks, of which the lowest in energy and the most prominent are 0.35 at 1.5 eV, 0.99 at 5.4 eV, 2.4 at 6.9 eV and 2.4 at 7.6 eV.", "The mean index rises by 0.0470 from 656 to 486 nm, for an Abbe number of 14.9, which doesn't count, since the crystal absorbs at or near those wavelengths.", "Sunlight (AM1.5G) offers 42.1 mA/cm² above the band gap of 1.16 eV, of which a film 500 nm thick on a mirror, with no reflection at its front, absorbs 10.7. With only the radiative loss of a perfect absorber with that gap, a film's efficiency would be 8.2%. That is as uncertain as the absorption near the edge.", "The shift exceeds the gap that it corrects, so the strength of the absorption near the edge is uncertain. Where that absorption is strong, the index is uncertain too, even at long wavelengths. In a magnet one shift for all transitions is crude, and those within an ion's own shell, which colour many such crystals, are missing.", "The remaining notes are on the crystal's structure and ground state.", "The magnetic order is undecided, since the lowest states are too close to rank with confidence."]}, "run_times": {"this_property": ["HSE06 single point with band energies (23 atoms, 16 k-points, bands at 2 k-points, spin-polarised): 3.5 min on 16 vCPUs (Intel Xeon).", "r²SCAN+U+rVV10 single point with independent-particle optics (23 atoms, 72 k-points, 227 bands, k·p interpolation between the k-points, spin-polarised): 2.1 min on 16 vCPUs (Intel Xeon).", "r²SCAN+U+rVV10 single point with independent-particle optics (23 atoms, 72 k-points, 1 k-point for the optics, 45 empty bands, spin-polarised): 2.3 min on 16 vCPUs (Intel Xeon).", "Together these used 2.1 vCPU-hours."]}}